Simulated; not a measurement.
{"formula": "TaVIr2Si2", "space_group": "Pm", "property": "Bader charges", "method": {"name": "r²SCAN, with Bader's analysis of the density", "program": "our DFT code", "known_error": "In our tests on over 100 crystals, our DFT code's and VASP's mean charges of an element differed by 0.01 e in the median, and by about 0.3 e at most, in perchlorates, where our DFT code's match a calculation with all the electrons."}, "notes": ["Sites are numbered by element in the order of the structure's list, and are given only where an element's atoms differ by 0.05 e or more.", "A Bader charge is not an oxidation state: in a salt it's usually smaller, and in an alloy it also counts how the atoms share the space.", "Our own script averages the atoms' charges, and gives any maximum of the density on a bond between two like atoms of a non-metal or metalloid to those atoms.", "The values leave out spin–orbit coupling.", "The remaining notes are on the crystal's structure and ground state.", "In an intermetallic compound, boride, carbide or silicide of a transition metal, the gap in r²SCAN can be too wide as well as too narrow."], "structure": {"cell": {"a": 8.229, "b": 4.117, "c": 12.339, "beta": 109.47}, "sites": [["Ta", "1a", 0, 0, 0], ["Ta", "1a", 0.2512, 0, 0.496], ["Ta", "1a", 0.5031, 0, 0.999], ["Ta", "1b", 0.1232, 0.5, 0.7456], ["V", "1a", 0.7473, 0, 0.4945], ["V", "1b", 0.3777, 0.5, 0.249], ["V", "1b", 0.6258, 0.5, 0.7445], ["V", "1b", 0.8754, 0.5, 0.2501], ["Ir", "1a", 0.1876, 0, 0.8736], ["Ir", "1a", 0.4416, 0, 0.3695], ["Ir", "1a", 0.6867, 0, 0.8673], ["Ir", "1a", 0.9323, 0, 0.3715], ["Ir", "1b", 0.0654, 0.5, 0.1298], ["Ir", "1b", 0.32, 0.5, 0.6236], ["Ir", "1b", 0.5672, 0.5, 0.1282], ["Ir", "1b", 0.8053, 0.5, 0.6169], ["Si", "1a", 0.1264, 0, 0.2506], ["Si", "1a", 0.3782, 0, 0.7472], ["Si", "1a", 0.627, 0, 0.2488], ["Si", "1a", 0.8697, 0, 0.742], ["Si", "1b", 0.2526, 0.5, 0.0027], ["Si", "1b", 0.5011, 0.5, 0.4931], ["Si", "1b", 0.7511, 0.5, 0.9975], ["Si", "1b", 0.9958, 0.5, 0.4951]], "relaxed_in": "r²SCAN", "starting_structure": "a calculated one from the Open Quantum Materials Database"}, "values": {"mean_charges_e": {"Ta": 1.64, "V": 1.32, "Ir": -1.89, "Si": 0.42}, "charges_of_unlike_sites_e": {"Ir1": -1.93, "Ir2": -1.88, "Ir3": -1.88, "Ir4": -1.88, "Ir5": -1.89, "Ir6": -1.91, "Ir7": -1.89, "Ir8": -1.87, "Si1": 0.46, "Si2": 0.41, "Si3": 0.56, "Si4": 0.4, "Si5": 0.33, "Si6": 0.48, "Si7": 0.3, "Si8": 0.39}, "mean_basin_volumes_Å3": {"Ta": 13.5, "V": 10.1, "Ir": 23.2, "Si": 14.2}}, "ground_state": {"method": "r²SCAN", "program": "our DFT code", "energy_above_hull_meV_per_atom": 67, "magnetic_order": "none"}, "run_times": {"this_property": ["Our DFT code, r²SCAN single point with Bader charges (24 atoms, 120 k-points): 88 s on 16 vCPUs (Intel Xeon)."]}}